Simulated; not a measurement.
{"formula": "TaIrGe", "space_group": "F-43m", "property": "Mössbauer parameters", "of": {"nucleus": "193Ir"}, "method": {"name": "r²SCAN", "program": "dft", "known_error": "In our tests its isomer shifts missed 7 measured ones by 0.12 mm/s on average, of a range of 2.5, but none was in an alloy."}, "notes": ["The parameters are for atoms at rest. They are calculated with harder PAW data than usual. Velocities are for the γ ray of 73 keV.", "The isomer shift is against Ir metal, from the density at the nucleus by a straight line that is fitted to the measured shifts of 7 sites. So few sites make the known error itself unsure, and five of them are complex ions, which we calculated in salts of our own choice.", "The values leave out spin–orbit coupling.", "The remaining notes are on the crystal's structure and ground state.", "In an intermetallic compound, boride, carbide or silicide of a transition metal, the gap in r²SCAN can be too wide as well as too narrow."], "structure": {"cell": {"a": 5.984}, "sites": [["Ta", "4a", 0, 0, 0], ["Ir", "4c", 0.25, 0.25, 0.25], ["Ge", "4b", 0.5, 0.5, 0.5]], "relaxed_in": "r²SCAN", "starting_structure": "a calculated one from the Alexandria database"}, "values": {"sites": {"Ir": {"isomer_shift_mm_per_s": 1.33, "quadrupole_splitting_mm_per_s": 0}}}, "ground_state": {"method": "r²SCAN", "program": "dft", "energy_above_hull_meV_per_atom": 0, "magnetic_order": "none"}, "notes_on_the_results": {"notes": ["By Löwdin's projections, Ir's d orbitals hold 7.94 electrons. These counts move charge from anions to cations, so they compare only between sites with like neighbours, and to about 0.03 electron."]}, "run_times": {"this_property": ["r²SCAN single point with electric field gradients (3 atoms, 9×9×9 k-mesh, 800 eV cutoff): 10 s on 4 vCPUs (AMD EPYC).", "r²SCAN single point (3 atoms, 9×9×9 k-mesh): 5 s on 4 vCPUs (AMD EPYC).", "Together these used 60 vCPU-seconds."]}}